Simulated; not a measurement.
{"formula": "Ti3Mo3B4", "space_group": "Amm2", "property": "relaxed structure and formation energy", "method": {"name": "r²SCAN", "program": "dft", "known_error": "On alloys and other crystals with few anions or none in our tests, it missed measured formation enthalpies by 0.05 eV per atom and volumes by 1.5% on average. Its competing phases and elements may have used any of our builds. Put on one zero, their energies agreed within 0.13 meV per atom in nine of ten, but about one magnetic run in fifty ended in another state."}, "notes": ["A learned potential took the relaxation's first steps, and DFT finished it. No distortion of lower symmetry was looked for, except any that an order of spins or orbitals brings, so the crystal may be unstable against one.", "The hull is built from a list of measured and predicted phases of these elements, in the same method. Most of those were relaxed by a learned potential and then loosely by DFT, which in a few left the potential's cell as it was.", "In our tests the cohesive energies of 22 transition metals missed by 0.4 eV per atom on average, and a compound carries its elements' errors in proportion.", "The states at the Fermi level are averaged over about 0.1 eV.", "A label such as Ti1 counts that element's sites, in the structure's order.", "The formation energy is relative to ω-Ti (lower in r²SCAN than its usual form), bcc Mo and α-rhombohedral B.", "Our list of phases has no other structure of this formula, so none was compared.", "The relaxed crystal is itself among the listed phases, one from the Materials Project."], "structure": {"cell": {"a": 3.154, "b": 8.426, "c": 8.498}, "sites": [["Ti", "2a", 0, 0, 0], ["Ti", "4e", 0.5, 0.2498, 0.076], ["Mo", "2a", 0, 0, 0.6462], ["Mo", "4d", 0, 0.1767, 0.3261], ["B", "2b", 0.5, 0, 0.2169], ["B", "2b", 0.5, 0, 0.4339], ["B", "4e", 0.5, 0.1083, 0.8248]], "relaxed_in": "r²SCAN", "before_relaxation": {"source": "a calculated one from the Materials Project", "space_group": "Amm2", "cell": {"a": 3.168, "b": 8.454, "c": 8.529}, "sites": [["Ti", "2a", 0, 0, 0], ["Ti", "4e", 0.5, 0.2496, 0.0754], ["Mo", "2a", 0, 0, 0.6459], ["Mo", "4d", 0, 0.1771, 0.3257], ["B", "2b", 0.5, 0, 0.2168], ["B", "2b", 0.5, 0, 0.433], ["B", "4e", 0.5, 0.1078, 0.8245]]}}, "values": {"formation_energy_eV_per_atom": -0.71, "energy_above_hull_meV_per_atom": 17, "cohesive_energy_eV_per_atom": 6.28, "band_gap_eV": 0.0, "states_at_fermi_level_per_eV_per_atom": 0.35, "unenhanced_sommerfeld_coefficient_mJ_per_K2_per_mol_of_atoms": 0.81, "density_g_per_cm3": 6.98, "volume_Å3_per_atom": 11.29, "magnetic_order": "none", "dimensions_of_bonding": 3, "is_polar": true, "nearest_neighbours_Å": {"B–B": 1.82, "Mo–B": 2.35, "Ti–B": 2.35}, "neighbours": {"Ti1": "6 B (4 at 2.35 and 2 at 2.43 Å), 6 Ti (4 at 2.71 and 2 at 3.15 Å) and 5 Mo (1 at 3.01, 2 at 3.10 and 2 at 3.15 Å)", "Ti2": "4 B (1 at 2.42, 2 at 2.43 and 1 at 2.45 Å), 6 Mo (2 at 2.70 and 4 at 2.72 Å) and 4 Ti (2 at 2.71 and 2 at 3.15 Å)", "Mo1": "6 B (4 at 2.37 and 2 at 2.40 Å), 5 Ti (4 at 2.70 and 1 at 3.01 Å) and 6 Mo (2 at 3.10, 2 at 3.12 and 2 at 3.15 Å)", "Mo2": "6 B (2 at 2.35, 2 at 2.36 and 2 at 2.40 Å), 6 Ti (4 at 2.72, 1 at 3.10 and 1 at 3.15 Å) and 5 Mo at 2.98 to 3.15 Å", "B1 and B3": "1 B at 1.82 to 1.84 Å, 4 Mo at 2.36 to 2.40 Å and 4 Ti at 2.35 to 2.45 Å", "B2": "1 B at 1.84 Å, 6 Mo (4 at 2.35 and 2 at 2.40 Å) and 2 Ti at 2.43 Å"}, "lowest_mixture_of_other_formulas": [{"formula": "Ti3MoB4", "space_group": "Pm", "share_of_atoms": 0.48, "formation_energy_eV_per_atom": -0.884, "structure_is_from": "the Materials Project"}, {"formula": "TiMoB2", "space_group": "Amm2", "share_of_atoms": 0.32, "formation_energy_eV_per_atom": -0.862, "structure_is_from": "the Materials Project"}, {"formula": "TiMo4", "space_group": "R-3m", "share_of_atoms": 0.2, "formation_energy_eV_per_atom": -0.137, "structure_is_from": "OQMD"}], "energy_above_that_mixture_meV_per_atom": 17}, "notes_on_the_results": {"notes": ["No lower state came from starting with parallel or opposed spins."]}, "run_times": {"relaxation_and_ground_state": ["The learned potential PET-MAD, first guess at the structure, which DFT may not use (10 atoms): 13 s on 4 vCPUs (AMD EPYC).", "r²SCAN single point, 9 runs: from 10 s (10 atoms, 288 k-points, spin-polarised, light settings) to 56 s (20 atoms, 144 k-points, spin-polarised, light settings) on 4 vCPUs, summing to 3.9 min.", "r²SCAN single point, 2 runs (spin-polarised, light settings): 7 s (10 atoms, 288 k-points) and 14 s (20 atoms, 144 k-points) on 16 vCPUs (AMD EPYC).", "r²SCAN single point (20 atoms, 144 k-points, spin-polarised, light settings): 3 s on one H100 GPU.", "r²SCAN relaxation (10 atoms, 350 k-points, 6 steps): 12 s on 4 vCPUs (AMD EPYC 9R45).", "r²SCAN single point with band energies (10 atoms, 400 k-points, bands at 322 k-points): 37 s on 4 vCPUs (Intel Xeon 6975P-C).", "Together these used 25 vCPU-minutes and 3 s of an H100."]}}